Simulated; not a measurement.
{"formula": "CrAl3", "space_group": "Pm-3m", "property": "Bader charges", "method": {"name": "r²SCAN, with Bader's analysis of the density", "program": "our DFT code", "known_error": "In our tests on over 100 crystals, our DFT code's and VASP's mean charges of an element differed by 0.01 e in the median, and by about 0.3 e at most, in perchlorates, where our DFT code's match a calculation with all the electrons."}, "notes": ["A Bader charge is not an oxidation state: in a salt it's usually smaller, and in an alloy it also counts how the atoms share the space.", "Our own script averages the atoms' charges, and gives any maximum of the density on a bond between two like atoms of a non-metal or metalloid to those atoms.", "Electrons between the atoms, as in an electride, count as an atom's unless the density has a maximum there.", "The remaining notes are on the crystal's structure and ground state.", "r²SCAN puts the magnetic metals Cr, Fe and Co too low in energy beside many of their compounds, so one that has been made can seem unstable, most of all where that element is among its competing phases.", "r²SCAN can give a metal moments that are too large, or that the real one lacks, and can choose the wrong order."], "caution": "The crystal's structure or ground state is in some doubt; see the notes after the results.", "structure": {"cell": {"a": 3.895}, "sites": [["Cr", "1a", 0, 0, 0], ["Al", "3c", 0, 0.5, 0.5]], "relaxed_in": "r²SCAN", "starting_structure": "a calculated one from the Open Quantum Materials Database"}, "values": {"mean_charges_e": {"Cr": -0.16, "Al": 0.05}, "mean_basin_volumes_Å3": {"Cr": 15.2, "Al": 14.6}}, "ground_state": {"method": "r²SCAN", "program": "our DFT code", "energy_above_hull_meV_per_atom": 35, "magnetic_order": "ferromagnetic"}, "notes_on_the_results": {"notes": ["The remaining notes are on the crystal's structure and ground state.", "The crystal lies 35 meV per atom above another structure of this formula, one from the Materials Project in space group I4/mmm."]}, "run_times": {"this_property": ["Our DFT code, r²SCAN single point with Bader charges (4 atoms, 3,456 k-points, spin-polarised): 20 s on 4 vCPUs (Intel Xeon)."]}}